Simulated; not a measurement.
{"formula": "La2CoScO6", "space_group": "Fm-3m", "property": "large polarons", "method": {"name": "r²SCAN+U (U = 2.3 eV on Co), by Fröhlich's model and Feynman's solution of it, from the band masses, the Born charges and the vibrations at Γ", "program": "dft", "known_error": "In our tests on six simple semiconductors and halides, the electrons' coupling lay within 20% of the value that follows from measurements in five (listed by Devreese, arXiv:cond-mat/0004497) and was half of it in CuCl (whose measured phonon we took from memory), and holes, edges of d or f bands and compounds of Pb, Bi or Po weren't tested."}, "notes": ["Masses are in electron masses, at the polar phonons' energy from each band edge, and α is the Fröhlich coupling. The model leaves out short-range forces, which can trap a carrier whatever its α.", "The remaining notes are on the crystal's structure and ground state.", "In a compound of low-spin Fe, Co or Ni without moments, the gap in r²SCAN+U can be too wide as well as too narrow."], "caution": "Some of these results are doubtful; see the notes after them.", "values": {"electron_frohlich_coupling": null, "electron_polaron_binding_meV": null, "electron_polaron_mass_m_e": null, "hole_frohlich_coupling": null, "hole_polaron_binding_meV": null, "hole_polaron_mass_m_e": null, "mean_longitudinal_polar_phonon_meV": null}, "structure": {"cell": {"a": 7.802}, "sites": [["La", "8c", 0.25, 0.25, 0.25], ["Co", "4a", 0, 0, 0], ["Sc", "4b", 0.5, 0.5, 0.5], ["O", "24e", 0.2408, 0, 0]], "relaxed_in": "r²SCAN+U (U = 2.3 eV on Co)", "starting_structure": "a calculated one from the Alexandria database"}, "ground_state": {"method": "r²SCAN+U", "program": "dft", "energy_above_hull_meV_per_atom": 44, "magnetic_order": "none"}, "notes_on_the_results": {"notes": ["A vibration at Γ is imaginary, at 199i cm⁻¹, so the crystal would distort. That vibration's kinetic energy is 100% O.", "ε∞ is 5.61. What follows is for the undistorted crystal, and leaves out any vibration that stays imaginary with the long wave's own field. By the others, 1/ε∞ − 1/ε₀, as a mean over directions, is 0.167. The longitudinal polar modes that screen most lie between 26 and 95 meV. One mean stands for them only roughly. Of all this, only ε∞ counts as a value.", "Electrons, at Γ: the conductivity mass is 0.80, and α uses ⟨√m⟩² = 0.80, over 2 bands. Summed over the polar modes, α is 2.57, and with a mean phonon of 50 meV the length √(ħ/2mω) is 9.8 Å. The polaron is bound by 132 meV, and its mass is 1.3. The bands' mixing, which is left out, would make the polaron heavier. Another valley at X, 0.11 eV further from the gap, is left out. None of these numbers for the electrons counts as a value, since the crystal would distort.", "Holes, at X: the conductivity mass is 4.7, and α uses ⟨√m⟩² = 4.7, over 2 bands. Summed over the polar modes, α is 6.23, and with a mean phonon of 50 meV the length √(ħ/2mω) is 4.0 Å. The polaron is bound by 349 meV, and its mass is 45. The bands' mixing, which is left out, would make the polaron heavier. By direction and band, the masses run from about 1.8 to 18 or more, so one mass stands for them only roughly. The polaron's binding and mass are unsure, since so strongly coupled a carrier may well trap itself and hop, which a large polaron's model doesn't describe. None of these numbers for the holes counts as a value, since the crystal would distort.", "The remaining notes are on the crystal's structure and ground state.", "The crystal lies 44 meV per atom above another structure of this formula, one from our own calculations in space group P2_1/c."]}, "run_times": {"this_property": ["r²SCAN+U DFPT Γ-point phonons, permittivity and Born charges with their ground state (10 atoms, 4×4×4 k-mesh, further k-points of its own for the field's response): 48 s on 4 vCPUs (Intel Xeon).", "r²SCAN+U single point with band energies, 4 runs (10 atoms, 7×7×7 k-mesh): from 7 s (bands at 4 k-points) to 12 s (bands at 56 k-points) on 4 vCPUs (Intel Xeon), summing to 37 s.", "Together these used 5.7 vCPU-minutes."]}}